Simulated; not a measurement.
{"formula": "Cs2NaAmF6", "space_group": "Fm-3m", "property": "Bader charges", "method": {"name": "r²SCAN, with Bader's analysis of the density", "program": "our DFT code", "known_error": "In our tests on over 100 crystals, our DFT code's and VASP's mean charges of an element differed by 0.01 e in the median, and by about 0.3 e at most, in perchlorates, where our DFT code's match a calculation with all the electrons."}, "notes": ["A Bader charge is not an oxidation state: in a salt it's usually smaller, and in an alloy it also counts how the atoms share the space.", "Our own script averages the atoms' charges, and gives any maximum of the density on a bond between two like atoms of a non-metal or metalloid to those atoms.", "The values leave out spin–orbit coupling.", "The remaining notes are on the crystal's structure and ground state.", "Nearly all the compounds of Am from which the hull is built are copies of like elements' compounds, so a missing competing phase is likelier than usual.", "A partly filled 5f shell has several states in r²SCAN, and a calculation can end in one that is up to 0.1 eV per atom above the lowest, with another gap and another ranking of the magnetic orders. In our tests against measurement, r²SCAN bound trivalent americium too weakly, by about 0.8 eV for each Am atom, and tetravalent by 0.4. So it can make americium divalent where it really isn't.", "The ground state's moments on americium are the spins alone, without the orbital moments that spin–orbit coupling brings. In trivalent americium, the usual kind, the orbital moment cancels the spin, so americium may really have no moment.", "r²SCAN puts the filled 5f levels of americium too high and the empty ones too low, so the real gap may be much wider than r²SCAN's, as it was by 1.5 to 2 eV in our tests of three dioxides.", "With spin–orbit coupling a gap in r²SCAN is usually too narrow, so it needn't be nearer the real one than the gap without.", "r²SCAN can choose the wrong magnetic order, or give one to a crystal that really has none."], "caution": "The crystal's structure or ground state is in some doubt; see the notes after the results.", "structure": {"cell": {"a": 9.174}, "sites": [["Cs", "8c", 0.25, 0.25, 0.25], ["Na", "4a", 0, 0, 0], ["Am", "4b", 0.5, 0.5, 0.5], ["F", "24e", 0.2519, 0, 0]], "relaxed_in": "r²SCAN", "starting_structure": "a guess, made by putting other elements into another crystal's structure, with its cell estimated from like compounds, by learned potentials and a fit to DFT's volumes"}, "values": {"mean_charges_e": {"Cs": 0.91, "Na": 0.91, "Am": 2.23, "F": -0.83}, "mean_basin_volumes_Å3": {"Cs": 33.8, "Na": 8.1, "Am": 17.6, "F": 16.6}}, "ground_state": {"method": "r²SCAN", "program": "our DFT code", "energy_above_hull_meV_per_atom": 13, "magnetic_order": "ferromagnetic", "kind_of_order_is_decided_in_this_method": false}, "notes_on_the_results": {"notes": ["The remaining notes are on the crystal's structure and ground state.", "The magnetic order is undecided, since the lowest states are too close to rank with confidence.", "A distortion to a lower symmetry strains the crystal by up to 1.1% and shifts atoms by up to 0.04 Å, which is averaged out in the structure that is given."]}, "run_times": {"this_property": ["Our DFT code, r²SCAN single point with Bader charges (10 atoms, 6×6×6 k-mesh, spin-polarised): 51 s on 4 vCPUs (Intel Xeon)."]}}